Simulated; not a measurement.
{"what": "Modifying a surface, as before an etch: O replaced by 2 F, on a rearranged form of fluorinated rutile TiO₂(110), with terminal F and bridging F", "coverage": "4 exchanges in the cell, which is 3.5 per nm², or 2/3 for each (1×1) cell of the unreconstructed face", "series": "The coverage changes, through 1, 2, 3, 4 and 6 in the cell.", "method": "Plane-wave PAW DFT in our DFT code, with a smooth cutoff centred on 570 eV, a Γ-centred 2×2 mesh, a dipole correction, and Gaussian smearing of 0.02 eV, extrapolated to zero. Slabs and gases were relaxed in r²SCAN+rVV10. RPBE, rev-vdW-DF2 and HSE06 are single points on the r²SCAN+rVV10 structures and lattice, and of those only rev-vdW-DF2 has dispersion. The cell keeps the untreated lattice, so a modified layer can be strained. Energies have no zero-point, thermal or spin–orbit terms, and none is a barrier. Each slab's energy had a search for lower electronic states, spin-polarised ones included (a lighter one in HSE06). Each gas is the lowest of a few shapes, in each functional's own lowest spin, which needn't be the measured ground state.", "starting_surface": "Ti₃₆F₁₂H₁₂O₇₂, over 114.8 Å². The slab was cut from the bulk crystal, with 3 trilayers, of which the lowest is held. Some of the top layer's O were each exchanged for two F, at places that were sought with the learned potential PET-MAD and ranked in r²SCAN+rVV10. Its back has split water, which stands in for the crystal below. Binding on this face swings with the number of layers. On the bare slab, split water is bound about 0.1 eV (8%) more strongly than the mean for six and seven layers, and NH₃ within 2% of it. The slab's highest filled level lies in its lower half, about 0.3 eV inside the upper half's gap. The slab's lowest empty level lies in its lower half, about 0.2 eV inside the upper half's gap. This is the ordered form. One in which a few F have changed places with in-plane O is lower by about 0.01 eV for each F. All that, and any count in its name, describes the surface as it was first made. A further search with nothing added, on learned potentials and then in DFT, found a rearranged form, which is the start here. Its energy against the first, in eV a cell, is -0.50 in r²SCAN+rVV10, -1.44 in RPBE and -0.67 in rev-vdW-DF2. Back bonds broken: 5 Ti–O and 2 Ti–F. New ones: 1 Ti–F and 2 Ti–O. Some F has gone into the slab, down to 1.4 Å under the first form's top cation. Atoms other than H, N, O, S and halogens that lie over 1.2 Å from the first places that they best match: 1 Ti (up to 2.4 Å; 1 lifted, by up to 2.0). Its top, from which heights count, lies 1.7 Å above the first form's. A real surface needn't have this form.", "search": "Basin hopping with short anneals, on the learned potentials PET-MAD-XS and PET-MAD-S (1.6), which have no spin, tried 7,472 structures, with the added atoms on the surface, in its bonds and beneath it. From the lowest, 200 more were tried on another learned potential. The lowest from a search that began on the surface as it was first made was a start and a candidate too. The lowest structures at a neighbouring coverage (after a further search) were also tried here, first on a learned potential. The structure shown was missed by this coverage's own search, and found by a further search from a neighbouring coverage's lowest. The surface's own atoms could move, but none was added or lost beyond the exchange, which fixes only the net composition. A structure didn't count if a molecule had come off, if two like added atoms had bonded, if one lay among the held atoms, or if it stood over 6 Å above the starting top. DFT calculated 28 of them and relaxed 25, with PET-MAD-S choosing the optimiser's steps. The lowest in this cell needn't be the real surface's form, nor one that it can reach.", "known_errors": "This surface's values haven't been checked against measurements. On elemental metals, r²SCAN+rVV10 overbound 14 measured adatoms by a mean 12% of their bonds (0.41 eV), and RPBE erred by 5%. Against nine measured enthalpies of reactions among main-group gases, the bare electronic energies were off by a mean 2% (0.16 eV) in r²SCAN+rVV10, 8% in RPBE, 5% in rev-vdW-DF2 and 2% in HSE06. Against four of tungsten's fluorides, which also lack spin–orbit coupling, r²SCAN+rVV10 overbound by a mean 7% (0.9 eV). Removal energies haven't been checked against measurements, and aren't etch rates. They can jump by several eV between coverages, with how well the hole heals. Of about 1,600 whose remaining atoms another calculation also reached, a fifth were over 10% lower with the rest in its lowest known form. RPBE's removal energies can be far below the others'. In one test each on Si, TiN and HfO₂, relaxing the slabs in RPBE at its own volume raised them by 1, 5 and 19% (up to 0.65 eV), which closed under a fifth of that difference. A second search, twice as hard and from another seed, ended over 0.05 eV a cell above or below the first in 3 of 78 plain overlayers, and in 33 of 76 rebuilt layers. Those 33 differed by a median 3% of the mean reaction energy (0.04 eV), and four by over 10%. On the same structures and one k-point, VASP differed from our DFT code by a mean 0.7% in both 173 reaction energies (0.01 eV) and 100 removal energies (0.03 eV). Lower structures can still have been missed. A rebuilt layer's shift of levels depends on the structure that its search ended in, which all the methods share. In 76 such layers a second search moved it by a mean 22% (0.24 eV) in r²SCAN+rVV10, and by up to 2 eV, with a change of sign. It moved 78 plain overlayers' shifts by a mean 4%, and seven of those by 0.05 to 0.5 eV.", "lowest_structure_in_r²SCAN+rVV10": "Back bonds broken in the cell, besides those of the atoms that were exchanged: 15 (4 of them to the starting surface's bridging OH, NHₓ or F). Added atoms that lie beneath a neighbour: 3. Atoms other than H, N, O, S and halogens that lie over 1.2 Å from the starting places that they best match: 3 Ti (up to 2.3 Å; 2 lifted by over 1.5 Å, and at most 1.9). New bonds among the surface's own atoms: 6 Ti–F and 4 Ti–O.", "reaction_energies_eV (negative is downhill)": [{"reaction": "O(surface) + 2 HF(g) → 2 F(surface) + H₂O(g)", "mean_from_the_starting_surface": {"r²SCAN+rVV10": -1.1, "RPBE": -0.89, "rev-vdW-DF2": -0.93, "HSE06": -0.94}, "methods_on_its_sign": "they agree", "mean_from_3_to_4_in_the_cell": {"r²SCAN+rVV10": -0.92, "RPBE": -0.79, "rev-vdW-DF2": -0.77, "HSE06": -0.87}}, {"reaction": "O(surface) + F₂(g) → 2 F(surface) + 1/2 O₂(g)", "mean_from_the_starting_surface": {"r²SCAN+rVV10": -4.24, "RPBE": -3.93, "rev-vdW-DF2": -3.93, "HSE06": -4.14}, "methods_on_its_sign": "they agree"}], "taking_off_an_atom": {"about": "The energy to take one atom of the surface into the gas, alone or with ligands from within 5 Å. PET-MAD-S ranked up to 12 unlike atoms that have enough within that reach, mostly with only their own and the nearest others, and DFT relaxed what the easiest of those left behind. That had no further search, so each value is an upper bound on its reaction's energy in this cell. A lone atom was taken from a modified site. Bonds and moves are net changes, since a like atom can drop into the hole. Only these products were tried.", "from_this_surface": [{"leaves_as": "TiF₄(g)", "its_unpaired_electrons_in_r²SCAN+rVV10": 0, "energy_eV": {"r²SCAN+rVV10": 3.69, "RPBE": 0.88, "rev-vdW-DF2": 2.84, "HSE06": 2.42}, "methods_on_the_sign": "they agree", "bonds_cut": {"Ti–O": 1, "Ti–F": 4}, "its_ligands": "It had 4 of its 4 ligands already.", "atoms_tried": 6, "largest_move_of_the_rest_Å": 0.7, "with_the_rest_in_its_lowest_known_form": {"about": "Another calculation reached a lower structure of the remaining atoms, by taking TiF₄ off the surface with O replaced by 2 F (4 in the cell), in another structure of that surface. Getting there from this one may take several hops, which weren't calculated.", "energy_eV": {"r²SCAN+rVV10": 2.06, "RPBE": 0.74, "rev-vdW-DF2": 1.61, "HSE06": 1.3}}}]}, "the_modified_layer": {"about": "All in r²SCAN+rVV10, as means over each group. For the surface's own atoms, two numbers are the values before and after the modification. Bonds are judged by distance. A back bond joins two of the starting surface's atoms, other than H and terminal groups, and counts as broken once it's 25% longer or another atom has gone into it. ICOHP (more negative for a stronger covalent bond, and not a bond energy) and the bond order ICOBI come from our DFT code's own, still provisional projection, and compare only between bonds of the same elements. Bader's charges are left out where their basins are in doubt. Löwdin's depend on the projection, and show only trends. The starting surface already has atoms like the added ones, so which count as added, here and in the structure, goes only by matching their places, and differs from the net change. That also counts any contact that has only slipped across our limit for a bond, with hardly a move.", "added_atoms": [{"atoms": "3 F, bonded to 2 Ti, with at least one of those over 0.6 Å above it", "height_over_those_Å": 0.24, "Bader_charge_e": -0.73, "Löwdin_charge_e": -0.49, "F–Ti": {"length_Å": 2.014, "range_Å": [1.92, 2.12], "ICOHP_eV": -3.14, "ICOBI": 0.37}}, {"atoms": "3 F, bonded to 1 Ti", "height_over_those_Å": 1.71, "Bader_charge_e": -0.58, "Löwdin_charge_e": -0.36, "F–Ti": {"length_Å": 1.746, "ICOHP_eV": -6.5, "ICOBI": 0.98}}, {"atoms": "2 F, bonded to 2 Ti", "height_over_those_Å": 0.61, "Bader_charge_e": -0.71, "Löwdin_charge_e": -0.47, "F–Ti": {"length_Å": 1.984, "ICOHP_eV": -3.27, "ICOBI": 0.4}}], "net_change_in_the_count_of_F_atoms, by_their_bonds_to_atoms_other_than_H": {"F with 2": 6, "F with 3": 2}, "lowest_and_highest_added_atom_over_the_starting_top_Å": [-4.95, 0.0], "mean_distance_to_the_nearest_like_added_atom_Å": {"F": 3.28}, "the_surface's_atoms": [{"atoms": "7 Ti, bonded to 1 F of the added atoms", "rise_Å": 0.22, "Bader_charge_e": [2.38, 2.39], "change_of_Löwdin_charge_e": 0.01, "back_bonds_an_atom": {"before": 5.7, "kept": 4.0, "broken": 1.3, "lost_in_the_exchange": 0.4, "new": {"O": 0.4, "F": 0.3}}, "kept_back_bonds": {"to": "F, O", "length_Å": [1.947, 1.933], "ICOHP_eV": [-4.31, -4.48], "ICOBI": [0.635, 0.665]}}, {"atoms": "1 Ti, bonded to 2 F of the added atoms", "rise_Å": -0.08, "Bader_charge_e": [2.37, 2.42], "change_of_Löwdin_charge_e": 0.06, "back_bonds_an_atom": {"before": 6.0, "kept": 4.0, "lost_in_the_exchange": 2.0}, "kept_back_bonds": {"to": "F, O", "length_Å": [1.953, 1.906], "ICOHP_eV": [-4.22, -4.8], "ICOBI": [0.608, 0.732]}}, {"atoms": "2 lifted Ti, bonded to 2 F of the added atoms", "rise_Å": 1.79, "Bader_charge_e": [2.39, 2.45], "change_of_Löwdin_charge_e": 0.12, "back_bonds_an_atom": {"before": 6.0, "kept": 2.5, "broken": 2.0, "lost_in_the_exchange": 1.5}, "kept_back_bonds": {"to": "F, O", "length_Å": [1.984, 1.923], "ICOHP_eV": [-3.52, -4.45], "ICOBI": [0.453, 0.678]}}], "broken_back_bonds_in_the_cell": 15}, "levels_eV": {"about": "The edges are the highest filled and lowest empty levels on the mesh, from the vacuum over the top face. The whole slab's are often states of its untreated back, so the upper half's take only levels with a third or more of their weight above about the starting slab's middle, and can jump by 1 eV or more as a level crosses that share. They are a thin slab's, which may be surface states, and aren't the bulk's ionisation energy or electron affinity.", "edges": {"r²SCAN+rVV10": {"before": {"whole_slab": [-8.79, -6.57], "upper_half": [-9.17, -6.19]}, "after": {"whole_slab": [-8.69, -6.46], "upper_half": [-9.15, -5.93]}}, "HSE06": {"before": {"whole_slab": [-9.61, -6.24], "upper_half": [-10.01, -5.81]}, "after": {"whole_slab": [-9.49, -6.11], "upper_half": [-9.96, -5.51]}}}, "rise_of_the_vacuum_level_over_the_held_atoms'_potential": {"r²SCAN+rVV10": -0.11, "RPBE": -0.09, "rev-vdW-DF2": -0.1, "HSE06": -0.13}}, "other_structures": {"others_that_r²SCAN+rVV10_relaxed_to_within_0.01_to_0.2_eV_a_cell": 3, "some_with_other_sites_or_bonds (which needn't be the next lowest)": [{"r²SCAN+rVV10_energy_above_this_one_eV_a_cell": 0.18, "added_atoms": "3 F bonded to 1 Ti; 3 F bonded to 2 Ti, with at least one of those over 0.6 Å above it; 2 F bonded to 3 Ti, with at least one of those over 0.6 Å above it. Broken bonds of the surface's own: 13. New ones: 6."}, {"r²SCAN+rVV10_energy_above_this_one_eV_a_cell": 0.49, "added_atoms": "3 F bonded to 1 Ti; 2 F bonded to 2 Ti; 2 F bonded to 2 Ti, with at least one of those over 0.6 Å above it; 1 F bonded to 3 Ti, with at least one of those over 0.6 Å above it. Broken bonds of the surface's own: 5. New ones: 2."}, {"r²SCAN+rVV10_energy_above_this_one_eV_a_cell": 0.69, "added_atoms": "4 F bonded to 2 Ti; 3 F bonded to 1 Ti; 1 F bonded to 2 Ti, with at least one of those over 0.6 Å above it. Broken bonds of the surface's own: 4."}]}, "structure": {"about": "Relaxed in r²SCAN+rVV10, in Cartesian Å, and without its 60 deepest atoms.", "cell": [[10.972, 0.0, 0.0], [3.312, 10.46, 0.0], [0.0, 0.0, 30.0]], "added": ["F 7.27 2.46 14.39", "F 5.87 9.33 14.25", "F 2.02 3.24 13.94", "F 5.25 3.08 12.56", "F 5.20 7.84 12.11", "F 5.19 7.59 9.45", "F 11.39 4.16 9.44", "F 6.72 0.64 9.44"], "others": ["F 12.07 5.96 14.35", "Ti 7.22 2.68 12.67", "F 2.57 1.14 12.64", "Ti 11.98 6.10 12.63", "F 3.85 10.08 12.60", "F 7.24 4.65 12.59", "F 10.05 6.58 12.58", "F 12.07 8.10 12.57", "Ti 5.87 9.67 12.54", "Ti 1.70 2.88 12.24", "O 8.93 2.72 12.18", "O 2.79 6.17 12.13", "O 7.59 9.68 12.12", "F 6.69 0.95 12.10", "O 11.48 4.34 12.08", "O 11.37 1.90 11.21", "O 2.96 3.53 11.14", "O 9.20 0.03 11.01", "Ti 3.92 6.90 10.97", "O 7.67 7.04 10.97", "O 10.04 8.80 10.95", "O 5.20 5.31 10.92", "Ti 10.02 3.37 10.86", "Ti 8.77 10.22 10.81", "Ti 0.04 0.06 10.76", "Ti 12.00 8.82 10.74", "Ti 9.45 6.93 10.72", "Ti 4.67 3.49 10.72", "Ti 7.13 5.34 10.70", "O 9.10 5.03 10.70", "O 2.96 8.46 10.70", "F 5.27 10.02 10.66", "F 6.76 3.26 10.64", "F 11.54 6.69 10.63", "F 4.63 1.52 10.63", "F 3.02 6.05 9.47", "O 9.26 2.56 9.46", "O 7.85 9.56 9.45", "O 10.98 0.05 8.88", "O 11.89 8.73 8.86", "O 4.75 3.52 8.85", "O 9.53 7.00 8.85", "O 7.12 5.25 8.85", "O 2.40 1.74 8.76", "Ti 9.09 2.56 7.65", "Ti 7.63 9.54 7.64", "Ti 1.27 0.91 7.61", "O 5.68 9.68 7.60", "O 7.13 2.73 7.60", "Ti 3.56 2.52 7.59", "O 11.91 6.22 7.59", "O 3.31 7.97 7.58", "O 4.78 1.01 7.55", "O 9.52 4.50 7.55", "Ti 10.74 7.88 7.54", "Ti 5.27 7.81 7.54", "Ti 11.48 4.32 7.53", "O 7.17 7.66 7.53", "O 2.43 4.21 7.52", "O 8.63 0.69 7.51", "Ti 6.70 0.86 7.50", "Ti 8.39 6.04 7.50", "Ti 13.17 9.59 7.48", "Ti 2.85 6.08 7.48", "Ti 5.93 4.32 7.48", "O 4.79 5.92 7.46", "O 11.04 2.45 7.44", "O 9.59 9.41 7.43"]}, "run_times": ["r²SCAN+rVV10 relaxation of the starting surface in our DFT code, with other functionals' single points, 2 runs (132 atoms): 666 to 980 s each on 16 vCPUs (AMD EPYC, Intel Xeon).", "r²SCAN+rVV10 relaxations of a gas in our DFT code, with other functionals' single points, 5 runs (2 to 5 atoms): 143 to 1,851 s each on 8 vCPUs (AMD EPYC).", "relaxations with the treatment undone, on the learned potential PET-MAD-S (1.6): 102 s on 16 vCPUs (Intel Xeon 6975P-C).", "HSE06 single points in our DFT code, from r²SCAN+rVV10's states (132 atoms): 2,094 s on 32 vCPUs (Intel Xeon).", "basin hopping on the learned potentials PET-MAD-XS and PET-MAD-S (1.6), 5 runs (136 atoms): 2,106 to 3,384 s each on 16 vCPUs (AMD EPYC, Intel Xeon).", "random changes to structures, with no calculation: 13 s on 4 vCPUs (AMD EPYC).", "relaxations with a learned potential, and not DFT, 3 runs (136 atoms): 3 to 36 s each on one shared H100.", "r²SCAN+rVV10 relaxations of a coverage's candidates in our DFT code, with other functionals' single points, 3 runs (136 atoms): 1,995 to 8,175 s each on 16 vCPUs (AMD EPYC 9755, Intel Xeon 6975P-C, Intel Xeon Platinum 8259CL).", "r²SCAN+rVV10 relaxations of the surfaces that products leave behind, in our DFT code, with other functionals' single points (131 atoms): 1,296 s on 16 vCPUs (Intel Xeon 6975P-C).", "HSE06 single points in our DFT code, from r²SCAN+rVV10's states (136 atoms): 84 s on one H100."]}